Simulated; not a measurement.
{"formula": "CsAg5Te3", "space_group": "P4_2/mnm", "property": "the gap in a hybrid whose share of exact exchange follows the crystal's screening", "method": {"name": "a dielectric-dependent hybrid, starting from the crystal as relaxed in r²SCAN+rVV10", "program": "dft", "run_in": "DD-r²SCANH", "by_quantity": ["band gap: DD-r²SCANH; without spin–orbit coupling, which may invert its bands"], "in_general": "DD-r²SCANH is r²SCAN with a share 1/ε∞ of exact exchange at every range. Elements beyond Ni bring spin–orbit coupling, except beside some lanthanides. Zero-point motion, narrowing wide gaps by up to 1 eV, is omitted. Allowing for both, over 39 solids (Riemelmoser et al., 2026, Nat. Commun. 17, 8323) its mean error was 0.1 eV for gaps under 4.5 eV and 0.4 above. HSE06 rivals it only below 2 eV. The DFT code gives the permittivity and the levels, and our own scripts find the band edges among them.", "caveats": ["This hybrid has no fitted number, but its authors chose r²SCAN as its base by agreement with measured band gaps, and this crystal may have been among those compared."]}, "caution": "Some of these results are doubtful; see the notes after them.", "values": {"band_gap_by_DD-r²SCANH_in_eV": null, "excess_of_the_least_direct_gap_over_the_band_gap_by_DD-r²SCANH_in_eV": null, "electronic_permittivity_by_r²SCAN": 9.98}, "structure": {"cell": {"a": 14.619, "c": 4.547}, "sites": [["Cs", "4f", 0.1114, 0.1114, 0], ["Ag", "4g", 0.1802, 0.8198, 0], ["Ag", "8i", 0.0143, 0.3977, 0], ["Ag", "8i", 0.211, 0.415, 0], ["Te", "4f", 0.3998, 0.3998, 0], ["Te", "8i", 0.1765, 0.6146, 0]], "relaxed_in": "r²SCAN+rVV10", "starting_structure": "a measured one from the Crystallography Open Database"}, "notes_on_the_results": {"notes": ["The DFT code calculated the crystal as relaxed in r²SCAN+rVV10, with no atom moved, in the dielectric-dependent hybrid DD-r²SCANH, which here is r²SCAN with 10.0% exact exchange at every range.", "That share is the inverse of the electronic permittivity, which by perturbation theory in r²SCAN is 9.98, the mean of the principal values 9.86, 9.86 and 10.21.", "Band gap in DD-r²SCANH, without spin–orbit coupling: 0.64 eV, direct, at Γ.", "The gap with the coupling isn't given. The coupling leaves r²SCAN with a gap of only 0.10 eV, so this calculation can't rule out that it inverts the bands, which this hybrid would misjudge."]}, "run_times": {"this_calculation": ["r²SCAN DFPT permittivity and Born charges with their ground state (36 atoms, 40 k-points, further k-points of its own for the field's response): 9.1 min on 16 vCPUs (AMD EPYC).", "r²SCANh single point, 2 runs (36 atoms, 6 k-points): 2.0 to 2.3 min each on 32 vCPUs (AMD EPYC).", "r²SCANh single point with band energies, 2 runs (36 atoms, 6 k-points): 3.0 min (bands at 2 k-points) and 3.2 min (bands at 3 k-points) on 32 vCPUs (AMD EPYC).", "r²SCAN+SOC single point with band energies (36 atoms, 12 k-points, with a search for the band edges over many further k-points): 2.0 min on 16 vCPUs (AMD EPYC).", "Together these used 8.6 vCPU-hours."]}}